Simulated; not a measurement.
{"formula": "La8Ge3Sb3", "space_group": "C2", "property": "relaxed structure and formation energy", "method": {"name": "r²SCAN+rVV10", "program": "dft", "known_error": "On compounds with a large volume per atom in our tests, it missed measured formation enthalpies by 0.06 eV per atom and volumes by 1.7% on average. Its competing phases and elements may have used any of our builds. Put on one zero, their energies agreed within 0.13 meV per atom in nine of ten, but about one magnetic run in fifty ended in another state."}, "notes": ["A learned potential took the relaxation's first steps, and DFT finished it. No distortion of lower symmetry was looked for, except any that an order of spins or orbitals brings, so the crystal may be unstable against one.", "The values with spin–orbit coupling rest on a further run, with no atom moved and the spins started along c. All the others leave it out.", "The hull is built from a list of measured and predicted phases of these elements, in the same method. Most of those were relaxed by a learned potential and then loosely by DFT, which in a few left the potential's cell as it was.", "The states at the Fermi level are averaged over about 0.1 eV.", "A label such as La1 counts that element's sites, in the structure's order.", "The formation energy is relative to double hcp La, diamond Ge and rhombohedral Sb.", "Our list of phases has no other structure of this formula, so none was compared."], "caution": "Some of these results are doubtful; see the notes after them.", "structure": {"cell": {"a": 13.419, "b": 9.497, "c": 9.459, "beta": 134.26}, "sites": [["La", "4c", 0.0752, 0, 0.897], ["La", "4c", 0.076, 0.6286, 0.7679], ["La", "4c", 0.1697, 0.386, 0.2314], ["La", "4c", 0.185, 0.2421, 0.6268], ["Ge", "2a", 0, 0.6966, 0], ["Ge", "4c", 0.1232, 0.3138, 0.8737], ["Sb", "2b", 0, 0.933, 0.5], ["Sb", "4c", 0.2475, 0.5653, 0.6183]], "relaxed_in": "r²SCAN+rVV10", "before_relaxation": {"source": "a guess, made by putting other elements into another crystal's structure, and relaxing or resizing it with learned potentials", "space_group": "C2", "cell": {"a": 13.439, "b": 9.508, "c": 9.516, "beta": 134.89}, "sites": [["La", "4c", 0.0758, 0, 0.8965], ["La", "4c", 0.0772, 0.6322, 0.7696], ["La", "4c", 0.1689, 0.3884, 0.2309], ["La", "4c", 0.1832, 0.2445, 0.6238], ["Ge", "2a", 0, 0.693, 0], ["Ge", "4c", 0.1243, 0.3147, 0.8747], ["Sb", "2b", 0, 0.9365, 0.5], ["Sb", "4c", 0.248, 0.5672, 0.6205]]}}, "values": {"formation_energy_eV_per_atom": -1.153, "energy_above_hull_meV_per_atom": 9, "cohesive_energy_eV_per_atom": 5.04, "band_gap_eV": 0.0, "states_at_fermi_level_per_eV_per_atom": 0.89, "unenhanced_sommerfeld_coefficient_mJ_per_K2_per_mol_of_atoms": 2.1, "density_g_per_cm3": 6.52, "volume_Å3_per_atom": 30.83, "magnetic_order": "ferromagnetic", "kind_of_order_is_decided_in_this_method": false, "net_moment_μB_per_formula_unit": 1.88, "formation_energy_with_spin_orbit_eV_per_atom": -1.155, "band_gap_with_spin_orbit_eV": 0.0, "dimensions_of_bonding": 3, "is_polar": true, "nearest_neighbours_Å": {"La–Ge": 3.05, "La–Sb": 3.2}, "neighbours": {"La1": "3 Ge (1 at 3.09, 1 at 3.41 and 1 at 3.46 Å), 3 Sb (1 at 3.20, 1 at 3.24 and 1 at 3.44 Å) and 3 La (1 at 3.57, 1 at 3.65 and 1 at 3.73 Å)", "La2": "3 Ge (1 at 3.07, 1 at 3.08 and 1 at 3.43 Å), 3 Sb (1 at 3.23 and 2 at 3.49 Å) and 4 La at 3.57 to 4.03 Å", "La3": "3 Ge (1 at 3.06, 1 at 3.38 and 1 at 3.42 Å), 3 Sb (1 at 3.21, 1 at 3.25 and 1 at 3.47 Å) and 4 La at 3.48 to 4.03 Å", "La4": "3 Ge (1 at 3.05, 1 at 3.11 and 1 at 3.56 Å), 3 Sb (1 at 3.20, 1 at 3.46 and 1 at 3.47 Å) and 3 La (1 at 3.66, 1 at 3.71 and 1 at 3.85 Å)", "Ge1 and Ge2": "8 La at 3.05 to 3.56 Å", "Sb1 and Sb2": "8 La at 3.20 to 3.49 Å"}, "lowest_mixture_of_other_formulas": [{"formula": "La4Ge3", "space_group": "I-43d", "share_of_atoms": 0.4, "formation_energy_eV_per_atom": -0.979, "structure_is_by_analogy": true}, {"formula": "La5GeSb2", "space_group": "Pnma", "share_of_atoms": 0.343, "formation_energy_eV_per_atom": -1.107, "structure_is_by_analogy": true}, {"formula": "LaSb", "space_group": "Fm-3m", "share_of_atoms": 0.257, "formation_energy_eV_per_atom": -1.52, "structure_is_from": "the Materials Project"}], "energy_above_that_mixture_meV_per_atom": 9}, "notes_on_the_results": {"notes": ["The relaxed crystal is itself among the listed phases, one built by analogy with a form of La₈Bi₃Sb₃.", "The magnetic order is undecided, since the lowest states are too close to rank with confidence. DFT often gives a metal weak moments that the real one lacks, so this one's may not be real.", "Its states at the Fermi level have no value with spin–orbit coupling, since the ground state and the further runs with it and without it don't all have the same net moment, which may or may not be the coupling's doing."]}, "run_times": {"relaxation_and_ground_state": ["The learned potential PET-MAD, first guess at the structure, which DFT may not use (14 atoms): 15 s on 4 vCPUs (AMD EPYC).", "r²SCAN+rVV10 single point (14 atoms, 3×3×3 k-mesh, spin-polarised): 70 s on 4 vCPUs (AMD EPYC).", "r²SCAN+rVV10 single point, 13 runs (14 atoms): from 16 s (105 k-points, light settings) to 1.9 min (6×6×6 k-mesh, spin-polarised) on 16 vCPUs (AMD EPYC), summing to 11 min.", "r²SCAN+rVV10 relaxation (14 atoms, 105 k-points, spin-polarised, 5 steps): 90 s on 16 vCPUs (AMD EPYC).", "r²SCAN+rVV10 single point with band energies (14 atoms, 6×6×6 k-mesh, bands at 171 k-points, spin-polarised): 3.4 min on 16 vCPUs (AMD EPYC).", "r²SCAN+rVV10 single point with density of states, 2 runs (14 atoms, 45 k-points, 360-point k-mesh for the density of states, spin-polarised): 77 to 88 s each on 16 vCPUs (AMD EPYC).", "r²SCAN+rVV10+SOC single point with density of states (14 atoms, 45 k-points, 360-point k-mesh for the density of states): 5.4 min on 16 vCPUs (AMD EPYC).", "Together these used 6.5 vCPU-hours."]}}